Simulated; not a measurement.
{"formula": "C17H20N2O", "space_group": "P1", "property": "Bader charges", "method": {"name": "r²SCAN+rVV10, with Bader's analysis of the density", "program": "our DFT code", "known_error": "In our tests on over 100 crystals, our DFT code's and VASP's mean charges of an element differed by 0.01 e in the median, and by about 0.3 e at most, in perchlorates, where our DFT code's match a calculation with all the electrons."}, "notes": ["Sites are numbered by element in the order of the structure's list, and are given only where an element's atoms differ by 0.05 e or more.", "A Bader charge is not an oxidation state: in a salt it's usually smaller, and in an alloy it also counts how the atoms share the space.", "Our own script averages the atoms' charges, and gives any maximum of the density on a bond between two like atoms of a non-metal or metalloid to those atoms.", "The remaining notes are on the crystal's structure and ground state.", "In a crystal of molecules, the gap in r²SCAN+rVV10 was typically 35 to 45% narrower than by G₀W₀ in our tests."], "values": {"mean_charges_e": {"C": 0.15, "H": 0.06, "O": -1.25, "N": -1.28}, "charges_of_unlike_sites_e": {"C1": -0.05, "C2": -0.04, "C3": -0.05, "C4": -0.03, "C5": -0.05, "C6": -0.04, "C7": -0.03, "C8": 0.41, "C9": -0.01, "C10": -0.04, "C11": -0.03, "C12": -0.05, "C13": 1.95, "C14": 0.35, "C15": -0.04, "C16": -0.03, "C17": 0.37, "H1": 0.05, "H2": 0.06, "H3": 0.08, "H4": 0.02, "H5": -0.01, "H6": 0.04, "H7": 0.04, "H8": 0.08, "H9": 0.05, "H10": 0.03, "H11": 0.0, "H12": 0.05, "H13": 0.01, "H14": 0.03, "H15": 0.03, "H16": 0.43, "H17": 0.07, "H18": 0.01, "H19": 0.09, "H20": 0.07}, "mean_basin_volumes_Å3": {"C": 10.0, "H": 6.5, "O": 16.5, "N": 12.2}}, "structure": {"cell": {"a": 5.903, "b": 7.683, "c": 8.872, "alpha": 114.81, "beta": 101.31, "gamma": 99.78}, "sites": [["C", "1a", 0, 0, 0], ["C", "1a", -0.0133, 0.6076, 0.1499], ["C", "1a", 0.0035, 0.778, 0.2996], ["C", "1a", 0.0557, 0.1639, 0.7795], ["C", "1a", 0.1639, 0.9558, 0.9059], ["C", "1a", 0.1917, 0.0384, 0.7955], ["C", "1a", 0.2338, 0.3709, 0.4703], ["C", "1a", 0.5007, 0.4712, 0.5125], ["C", "1a", 0.5396, 0.6911, 0.5607], ["C", "1a", 0.5794, 0.5957, 0.0242], ["C", "1a", 0.5917, 0.3682, 0.357], ["C", "1a", 0.5991, 0.7669, 0.1738], ["C", "1a", 0.6426, 0.3045, 0.6881], ["C", "1a", 0.7747, 0.5151, 0.0103], ["C", "1a", 0.8101, 0.8587, 0.3122], ["C", "1a", 0.8627, 0.1249, 0.9835], ["C", "1a", 0.8905, 0.2074, 0.8729], ["H", "1a", 0.0784, 0.2299, 0.6949], ["H", "1a", 0.1377, 0.545, 0.1403], ["H", "1a", 0.1703, 0.8506, 0.4057], ["H", "1a", 0.1317, 0.376, 0.3562], ["H", "1a", 0.1657, 0.4495, 0.5787], ["H", "1a", 0.2026, 0.2146, 0.4411], ["H", "1a", 0.272, 0.8595, 0.9203], ["H", "1a", 0.3217, 0.0098, 0.7237], ["H", "1a", 0.4127, 0.5225, 0.9181], ["H", "1a", 0.4437, 0.7069, 0.4512], ["H", "1a", 0.4738, 0.7661, 0.671], ["H", "1a", 0.4472, 0.8285, 0.1845], ["H", "1a", 0.4834, 0.3702, 0.2429], ["H", "1a", 0.5788, 0.2133, 0.3272], ["H", "1a", 0.7299, 0.7675, 0.5951], ["H", "1a", 0.7317, 0.6039, 0.7722], ["H", "1a", 0.735, 0.1597, 0.0568], ["H", "1a", 0.7786, 0.4475, 0.3842], ["H", "1a", 0.8185, 0.9892, 0.4287], ["H", "1a", 0.9796, 0.9385, 0.088], ["O", "1a", 0.5559, 0.1324, 0.5694], ["N", "1a", 0.6423, 0.4693, 0.6685], ["N", "1a", 0.7579, 0.341, 0.8585]], "relaxed_in": "r²SCAN+rVV10", "starting_structure": "a measured one from the Crystallography Open Database"}, "ground_state": {"method": "r²SCAN+rVV10", "program": "our DFT code", "energy_above_hull_meV_per_atom": 132, "magnetic_order": "none"}, "run_times": {"this_property": ["Our DFT code, r²SCAN+rVV10 single point with Bader charges (40 atoms, 140 k-points): 35 s on 16 vCPUs (AMD EPYC)."]}}